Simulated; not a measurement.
{"formula": "Mg2Ge", "space_group": "Fm-3m", "property": "sound speeds, the Debye temperature, and rough estimates of the thermal conductivity", "method": {"name": "Christoffel's equation for sound, starting from the crystal as relaxed in revTPSS", "program": "VASP 6.6.1", "run_in": "revTPSS", "by_quantity": ["Debye temperature, longitudinal speed of sound, transverse speed of sound: revTPSS, from the elastic constants"], "in_general": "The elastic constants, from strained cells in the ground state's own method, give the speeds and the Debye temperature. Cahill's model gives the conductivity of a glass, and Slack's formula a rough one for the crystal, with no scattering calculated and the anharmonicity guessed from Poisson's ratio. In our test on 51 measured crystals, with r²SCAN's elastic constants, Slack's was typically off by a factor of 2.6, either way. The ground state's own program gives the stresses. Our own scripts fit the elastic constants to them, and apply the published formulas."}, "values": {"longitudinal_sound_speed_of_a_polycrystal_in_km/s": 6.03, "shear_sound_speed_of_a_polycrystal_in_km/s": 3.8, "Debye_mean_of_the_sound_speeds_in_km/s": 4.18, "highest_sound_speed_in_any_direction_in_km/s": 6.05, "lowest_sound_speed_in_any_direction_in_km/s": 3.77, "acoustic_impedance_of_a_polycrystal_in_MRayl": 18.8, "Debye_temperature_from_the_elastic_constants_in_K": 447, "least_lattice_thermal_conductivity_at_300_K_by_Cahill's_model_in_W/(m_K)": 0.87, "lattice_thermal_conductivity_at_300_K_by_Slack's_formula_in_W/(m_K)": 38.3}, "structure": {"cell": {"a": 6.368}, "sites": [["Mg", "8c", 0.25, 0.25, 0.25], ["Ge", "4a", 0, 0, 0]], "relaxed_in": "revTPSS", "starting_structure": "a measured one from the Crystallography Open Database"}, "notes_on_the_results": {"notes": ["Sound, from the elastic constants by VASP's revTPSS: in a polycrystal 6.03 km/s lengthwise and 3.80 in shear, from a bulk modulus of 53.5 GPa, a shear modulus of 44.9 GPa and a density of 3.12 g/cm³. Its acoustic impedance is 18.8 MRayl.", "The three waves' speeds in km/s are 6.05, 3.77 and 3.77 along a. Over all directions they range from 3.77 to 6.05.", "Debye temperature: 447 K, from a mean speed of 4.18 km/s, which is over the single crystal's directions and weights the slowest waves most.", "Cahill's model gives 0.87 W/(m K) at 300 K for the conductivity that its lattice would have as a glass, which is roughly the least that it could have.", "Slack's formula gives 38 W/(m K) at 300 K, for 3 atoms in the primitive cell and a Grüneisen parameter of 1.18, which is only guessed from Poisson's ratio, 0.17. No scattering of phonons was calculated."]}, "run_times": {"this_calculation": ["The learned potential PET-OMat, finite-difference Hessian to precondition DFT's relaxation, 2 runs (3 atoms): 11 s each on 4 vCPUs (Intel Xeon).", "VASP, revTPSS relaxation in a fixed cell for the elastic constants, 2 runs (3 atoms, 16×16×16 k-mesh, 2 steps): 2.4 min each on 16 vCPUs (Intel Xeon).", "Together these used 77 vCPU-minutes."]}}